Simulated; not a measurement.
{"formula": "IrF4", "space_group": "Fdd2", "property": "vacancy", "of": {"defect": "Ir vacancy", "charge": 0}, "method": {"name": "r²SCAN supercell, relaxed in a fixed cell", "program": "dft", "known_error": "In 25 pure metals the vacancy's energy was 0.3 eV from the measured one on average and up to 1.1 eV off, and five vacancies other than O's in compounds with a gap were 0.2 to 1.1 eV too low; no alloy or metallic compound was checked, and of magnetic compounds only two oxides, whose O vacancies were 0.3 and 0.9 eV too high."}, "notes": ["Only the neutral defect was calculated, though in a crystal with a gap a charged one may cost less.", "The values leave out spin–orbit coupling.", "The remaining notes are on the crystal's structure and ground state.", "The ground state's two gaps alone don't show whether spin–orbit coupling has inverted the bands.", "With spin–orbit coupling a gap in r²SCAN is usually too narrow, unless the bands are inverted, so it needn't be nearer the real one than the gap without.", "The magnetic orders were compared without spin–orbit coupling, which is strong on Ir, and can change which is lowest.", "r²SCAN can choose the wrong magnetic order, or give one to a crystal that really has none."], "caution": "The crystal's structure or ground state is in some doubt; see the notes after the results.", "structure": {"cell": {"a": 9.235, "b": 9.684, "c": 5.727}, "sites": [["Ir", "8a", 0, 0, 0], ["F", "16b", 0.1246, 0.1688, 0.9963], ["F", "16b", 0.1232, 0.4196, 0.7175]], "relaxed_in": "r²SCAN", "starting_structure": "a calculated one from the Materials Project"}, "values": {"formation_energy_with_its_atom_put_in_its_element_eV": null, "element_as": null, "change_of_net_moment_muB": null}, "ground_state": {"method": "r²SCAN", "program": "dft", "energy_above_hull_meV_per_atom": 0, "magnetic_order": "ferromagnetic"}, "notes_on_the_results": {"notes": ["Its energy isn't settled. It changes the moments of atoms over 5.4 Å away by up to 0.6 μB, so the supercell has left the crystal's magnetic state. In a supercell of 80 atoms that repeats every 10.9 Å, the calculation gave 4.13 eV for the vacancy, against fcc Ir (space group Fm-3m). The cell's net moment changed by +3.00 μB. A lone vacancy's energy in this crystal may be very different, so nothing here counts as a value. A learned potential (PET-OMat) gave DFT its first guess. Nine further starting structures for DFT had a new bond or two between the vacancy's anions, or one anion moved into the empty site. Those gave no clearly lower form.", "The remaining notes are on the crystal's structure and ground state.", "Without a U, the gap in r²SCAN of a compound with moments on an open d shell can be several times too narrow."]}, "run_times": {"this_property": ["The learned potential PET-OMat, relaxations of a supercell with a vacancy (79 atoms, 1 defect position): 2.6 min on 16 vCPUs (AMD EPYC).", "r²SCAN relaxation in a fixed cell, 15 runs (16 k-points, spin-polarised): from 2.2 min (79 atoms, 5 steps) to 13 min (79 atoms, 22 steps) on 16 vCPUs (AMD EPYC), summing to 96 min.", "r²SCAN single point, 21 runs (79 atoms, spin-polarised): from 40 s to 6.5 min (both of those: 16 k-points) on 16 vCPUs (AMD EPYC), summing to 42 min.", "r²SCAN single point (10 atoms, 128 k-points, spin-polarised): 14 s on 4 vCPUs (AMD EPYC).", "Together these used 37 vCPU-hours.", "Its runs, timed or not, include those on the perfect crystal, but not any shared ones behind its element's energy."]}}